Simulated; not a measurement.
{"material": "amorphous SiO₂/largely crystalline HfO₂ with an oxide layer of 75% La and 25% Rb", "family": "dipole layers between amorphous silica and largely crystalline hafnia", "design": {"dopant": "Rb", "codopant": "La", "share": 75}, "added_cations_1e14_per_cm2": {"La": 5.44, "Rb": 1.81}, "method": "Learned potentials made this structure. NEP89 quenched the two films, and PET-MAD relaxed them, and then, with every mass set to 25 u, melted the middle of the stack at 5000 K, held it at 3200 K for 4.5 ps, cooled it to 1400 K in 9 ps and then to 100 K, and relaxed it. r²SCAN at 500 eV (PAW, Γ point, dipole correction) then relaxed it for up to 12 steps, towards 0.12 eV/Å. Atoms tagged 0 stayed where the potentials put them, and those tagged 2 moved as one body. The undoped stacks' and crystalline oxides' values were calculated beforehand in the DFT code, with the same PAW files. A threshold shift is the vacuum step of a blank, which is the same stack with a layer of HfO₂, less this stack's.", "check_against_measurements": "This method missed its check: for six elements, differences between mean shifts were 0.32 V off, where 0.25 was allowed and predicting no change gives 0.44. That supports a large change's direction, and not its size. The other quantities are unchecked. No measured shift was compared for Rb.", "limits": "There is no silicon channel, gate metal or fixed charge, and the layer was put at the interface by hand. The potentials have no explicit long-range electrostatics. PET-MAD's energies favour large dipoles more than r²SCAN's do, so it probably exaggerates differences between layers. The slab's free faces can set its gap. The melt's height is fixed by an assumed volume for each oxide, which the added thickness mostly repeats.", "note": "This is one small glass. Its step scatters from glass to glass by 0.6 to 1.2 V, depending on the layer, so only the mean of many is a prediction. A state's shares are as the DFT code divides it among the atoms, and another division would give other shares.", "zero_of_the_shifts": "The blank only adds HfO₂ to HfO₂, which should shift nothing, yet its vacuum step lies 0.26 ± 0.05 V from that of the stack with no layer, for an unknown cause. So the zero of these shifts is unsure by about that much, and those from the blank were mostly more negative than the measured ones.", "threshold_shift_of_all_cells_V": {"mean": -1.153, "standard_error": 0.085, "cells": 126, "mean_from_the_stack_with_no_layer": -0.885}, "r2SCAN": {"vacuum_step_hafnia_less_silica_eV": -1.813, "slab_gap_eV": 2.68, "highest_filled_state_shares": {"O": 0.92, "Si": 0.06, "Hf": 0.0, "La": 0.0, "Rb": 0.02}, "lowest_empty_state_shares": {"O": 0.4, "Si": 0.0, "Hf": 0.51, "La": 0.08, "Rb": 0.0}, "threshold_shift_V": 0.19, "largest_force_left_eV_per_angstrom": 0.035, "dopants": {"La": {"effective_coordination_number": 5.49, "oxygen_bond_angstrom": 2.458, "share_of_its_oxygens_on_Si": 0.25, "share_of_its_oxygens_on_Hf": 0.84}, "Rb": {"effective_coordination_number": 5.16, "oxygen_bond_angstrom": 2.998, "share_of_its_oxygens_on_Si": 0.57, "share_of_its_oxygens_on_Hf": 0.57}}, "Si_O_Si_bridges": 44, "oxygens_on_one_Si": 8, "O_O_bonds": 0}, "structure_from_the_learned_potentials": {"cell_angstrom": [10.5, 10.5, 29.0], "elements": "O Si O Si O O O Si Si Si Si O O O O O O O Si O O O O O O O O Si Si O O O Si Si Si Si O O O O O Si O Si Si O O Si O O O Si Si Si O O Si O O O O O O O O O O Si Si O O Si O O O O Hf O Hf O Hf O O O O O O O Hf O O O O Hf O Hf Hf Hf Hf Hf O O O O O O O O Hf Hf O O O O O O O O Hf Hf O O Hf O Hf O O Hf O Hf O Hf O O Hf O Hf O Hf Hf O Hf O O O O O La O O La La La O La Rb La O O Rb O O", "tags": "111000110111011110001100110111010010110011110001111000000001000001000001122112111111121221121221221122221211112111222112122222222112112122121122111111111111111111", "positions_angstrom": [[7.658, 5.522, 12.68], [4.846, 3.271, 10.163], [6.154, 2.642, 9.49], [8.991, 2.382, 6.146], [5.299, 9.043, 7.046], [9.316, 6.219, 5.06], [0.225, 1.377, 11.656], [10.389, 2.794, 12.345], [4.609, 7.704, 7.628], [4.347, 5.073, 12.539], [6.848, 4.977, 13.996], [1.926, 0.108, 10.157], [9.418, 9.768, 7.408], [2.349, 0.367, 12.772], [7.468, 5.613, 10.018], [4.205, 8.935, 11.622], [4.385, 4.736, 9.515], [3.86, 3.095, 7.934], [1.38, 1.75, 6.505], [6.755, 5.609, 5.053], [5.013, 3.782, 11.739], [4.632, 7.643, 9.261], [10.026, 8.776, 5.059], [5.055, 3.831, 5.794], [4.041, 6.375, 11.624], [8.363, 1.326, 10.046], [8.08, 2.36, 7.5], [4.81, 7.665, 10.892], [0.532, 5.103, 10.2], [0.914, 6.534, 10.951], [10.437, 7.407, 7.258], [10.465, 4.053, 11.319], [5.292, 5.45, 5.726], [2.692, 6.386, 6.077], [2.799, 1.078, 9.216], [8.342, 5.941, 8.686], [6.385, 7.526, 11.356], [9.848, 5.494, 9.191], [0.071, 2.704, 6.419], [8.96, 0.892, 5.442], [1.828, 4.453, 9.469], [1.258, 0.148, 11.603], [3.043, 4.53, 13.3], [10.492, 7.883, 11.055], [9.948, 10.167, 5.91], [8.339, 5.241, 7.245], [8.464, 3.611, 5.227], [7.418, 1.643, 8.858], [9.12, 2.587, 13.33], [0.63, 9.125, 11.94], [7.327, 5.674, 15.401], [4.161, 2.634, 6.412], [5.199, 0.071, 7.56], [8.218, 5.172, 5.626], [0.951, 0.298, 5.907], [2.693, 2.35, 5.74], [10.4, 7.28, 5.627], [2.547, 5.174, 7.17], [3.906, 0.121, 8.539], [10.38, 8.608, 9.622], [8.208, 7.57, 8.527], [5.4, 6.366, 7.093], [3.919, 6.022, 5.043], [6.625, 0.3, 8.268], [1.715, 1.569, 8.069], [3.577, 2.174, 10.217], [4.995, 1.237, 6.434], [9.597, 8.398, 8.258], [3.162, 4.442, 8.498], [3.12, 7.67, 6.971], [1.366, 6.71, 5.226], [7.633, 6.509, 11.39], [5.867, 0.674, 17.76], [1.877, 9.673, 23.953], [1.878, 6.175, 23.957], [8.094, 2.22, 19.52], [6.926, 4.276, 19.714], [1.876, 2.672, 23.953], [1.494, 8.143, 19.375], [0.442, 6.439, 20.226], [6.581, 0.801, 19.556], [6.686, 4.606, 17.815], [0.976, 3.146, 13.55], [3.037, 6.861, 19.022], [2.447, 5.669, 15.941], [4.282, 4.425, 21.943], [10.109, 4.856, 15.238], [9.532, 4.431, 21.942], [3.028, 7.924, 23.528], [2.657, 10.233, 15.365], [3.125, 0.558, 17.695], [9.536, 7.923, 21.944], [6.083, 6.223, 20.193], [3.024, 0.923, 23.526], [6.803, 0.926, 22.14], [8.788, 5.124, 17.009], [0.442, 9.673, 22.424], [5.693, 6.175, 22.428], [4.534, 7.977, 19.701], [1.364, 5.296, 14.319], [9.529, 0.93, 21.941], [1.557, 4.425, 22.139], [9.568, 9.677, 23.892], [9.566, 2.677, 23.893], [5.157, 8.342, 17.848], [9.57, 6.175, 23.899], [0.593, 1.107, 18.408], [5.04, 0.901, 15.174], [4.473, 10.021, 16.521], [0.337, 4.496, 19.645], [6.807, 4.426, 22.137], [1.565, 2.584, 16.012], [0.288, 4.711, 17.701], [3.016, 9.333, 19.874], [4.278, 0.924, 21.943], [7.129, 6.174, 23.956], [4.319, 9.676, 23.901], [8.225, 10.081, 19.362], [9.697, 0.914, 19.783], [8.274, 0.925, 23.525], [6.582, 3.417, 14.177], [4.319, 6.172, 23.896], [8.278, 7.924, 23.527], [1.562, 7.924, 22.137], [3.025, 4.422, 23.527], [7.126, 2.677, 23.954], [6.809, 7.923, 22.139], [5.689, 2.676, 22.427], [7.128, 9.673, 23.954], [1.232, 0.126, 16.776], [4.215, 3.795, 16.6], [5.69, 9.674, 22.428], [0.28, 9.634, 20.322], [8.791, 4.908, 19.305], [0.439, 2.675, 22.424], [8.609, 3.062, 16.483], [8.276, 4.425, 23.527], [1.553, 0.924, 22.136], [2.324, 4.039, 17.151], [0.441, 6.176, 22.427], [5.68, 2.639, 20.213], [10.023, 2.615, 15.171], [4.284, 7.93, 21.946], [4.316, 2.674, 23.896], [0.328, 2.598, 20.406], [9.005, 7.41, 11.551], [10.233, 0.65, 15.546], [8.357, 7.704, 19.676], [1.206, 7.093, 13.763], [0.969, 8.821, 17.602], [3.158, 1.969, 14.19], [6.276, 2.616, 16.333], [2.973, 8.599, 13.526], [4.534, 8.313, 15.304], [2.733, 1.377, 19.771], [9.311, 8.16, 14.931], [4.952, 6.367, 16.384], [8.674, 7.032, 17.591], [5.321, 5.631, 13.76], [6.97, 1.12, 12.28], [2.265, 3.719, 19.106], [5.74, 9.614, 20.343]]}, "structure_after_r2SCAN": {"cell_angstrom": [10.5, 10.5, 29.0], "elements": "O Si O Si O O O Si Si Si Si O O O O O O O Si O O O O O O O O Si Si O O O Si Si Si Si O O O O O Si O Si Si O O Si O O O Si Si Si O O Si O O O O O O O O O O Si Si O O Si O O O O Hf O Hf O Hf O O O O O O O Hf O O O O Hf O Hf Hf Hf Hf Hf O O O O O O O O Hf Hf O O O O O O O O Hf Hf O O Hf O Hf O O Hf O Hf O Hf O O Hf O Hf O Hf Hf O Hf O O O O O La O O La La La O La Rb La O O Rb O O", "tags": "111000110111011110001100110111010010110011110001111000000001000001000001122112111111121221121221221122221211112111222112122222222112112122121122111111111111111111", "positions_angstrom": [[7.675, 5.413, 12.648], [4.84, 3.246, 10.123], [6.144, 2.618, 9.454], [8.991, 2.382, 6.146], [5.299, 9.043, 7.046], [9.316, 6.219, 5.06], [0.227, 1.302, 11.55], [10.386, 2.702, 12.263], [4.609, 7.704, 7.628], [4.332, 5.02, 12.488], [6.845, 4.807, 13.924], [1.943, 0.034, 10.118], [9.418, 9.768, 7.408], [2.349, 0.31, 12.721], [7.466, 5.566, 9.998], [4.259, 8.918, 11.599], [4.393, 4.731, 9.501], [3.86, 3.095, 7.934], [1.38, 1.75, 6.505], [6.755, 5.609, 5.053], [5.015, 3.748, 11.694], [4.647, 7.621, 9.257], [10.026, 8.776, 5.059], [5.055, 3.831, 5.794], [4.046, 6.359, 11.619], [8.381, 1.352, 10.03], [8.08, 2.36, 7.5], [4.843, 7.634, 10.88], [0.528, 5.065, 10.183], [0.93, 6.488, 10.935], [10.437, 7.407, 7.258], [10.46, 4.005, 11.291], [5.292, 5.45, 5.726], [2.692, 6.386, 6.077], [2.787, 1.056, 9.209], [8.342, 5.941, 8.686], [6.406, 7.457, 11.363], [9.849, 5.495, 9.189], [0.071, 2.704, 6.419], [8.96, 0.892, 5.442], [1.829, 4.426, 9.461], [1.262, 0.08, 11.558], [3.011, 4.483, 13.212], [10.493, 7.823, 11.046], [9.948, 10.167, 5.91], [8.339, 5.241, 7.245], [8.464, 3.611, 5.227], [7.424, 1.641, 8.848], [9.126, 2.45, 13.251], [0.643, 9.061, 11.928], [7.323, 5.442, 15.351], [4.161, 2.634, 6.412], [5.199, 0.071, 7.56], [8.218, 5.172, 5.626], [0.951, 0.298, 5.907], [2.693, 2.35, 5.74], [10.4, 7.28, 5.627], [2.547, 5.174, 7.17], [3.906, 0.121, 8.539], [10.374, 8.575, 9.628], [8.208, 7.57, 8.527], [5.4, 6.366, 7.093], [3.919, 6.022, 5.043], [6.625, 0.3, 8.268], [1.715, 1.569, 8.069], [3.56, 2.159, 10.203], [4.995, 1.237, 6.434], [9.597, 8.398, 8.258], [3.162, 4.442, 8.498], [3.12, 7.67, 6.971], [1.366, 6.71, 5.226], [7.645, 6.431, 11.384], [5.926, 0.427, 17.621], [1.909, 9.373, 23.819], [1.91, 5.875, 23.823], [8.118, 1.945, 19.432], [6.962, 3.97, 19.595], [1.907, 2.372, 23.819], [1.524, 7.858, 19.191], [0.52, 6.144, 20.092], [6.614, 0.512, 19.423], [6.679, 4.333, 17.721], [0.988, 3.012, 13.47], [3.091, 6.592, 18.786], [2.434, 5.458, 15.868], [4.314, 4.125, 21.809], [10.101, 4.664, 15.17], [9.564, 4.13, 21.808], [3.06, 7.623, 23.394], [2.714, 10.071, 15.252], [3.16, 0.299, 17.601], [9.567, 7.622, 21.81], [6.098, 5.945, 20.073], [3.056, 0.623, 23.392], [6.835, 0.625, 22.006], [8.812, 4.874, 16.908], [0.474, 9.373, 22.29], [5.725, 5.874, 22.294], [4.559, 7.686, 19.559], [1.329, 5.181, 14.247], [9.561, 0.629, 21.807], [1.589, 4.125, 22.005], [9.6, 9.377, 23.758], [9.598, 2.377, 23.759], [5.222, 8.098, 17.733], [9.602, 5.874, 23.765], [0.592, 0.846, 18.262], [5.094, 0.688, 15.044], [4.516, 9.812, 16.385], [0.362, 4.206, 19.532], [6.839, 4.126, 22.003], [1.574, 2.339, 15.921], [0.319, 4.443, 17.598], [3.032, 9.019, 19.753], [4.31, 0.624, 21.809], [7.161, 5.874, 23.822], [4.351, 9.376, 23.767], [8.255, 9.81, 19.202], [9.729, 0.627, 19.648], [8.306, 0.625, 23.391], [6.569, 3.243, 14.055], [4.351, 5.872, 23.762], [8.31, 7.624, 23.393], [1.594, 7.624, 22.003], [3.057, 4.122, 23.393], [7.158, 2.376, 23.82], [6.841, 7.623, 22.005], [5.721, 2.376, 22.293], [7.16, 9.373, 23.82], [1.262, -0.091, 16.632], [4.187, 3.506, 16.379], [5.722, 9.373, 22.294], [0.313, 9.342, 20.172], [8.816, 4.62, 19.187], [0.471, 2.375, 22.29], [8.644, 2.819, 16.389], [8.308, 4.125, 23.393], [1.585, 0.624, 22.002], [2.336, 3.798, 17.044], [0.473, 5.876, 22.293], [5.691, 2.332, 20.086], [10.057, 2.395, 15.066], [4.316, 7.63, 21.812], [4.348, 2.374, 23.762], [0.374, 2.297, 20.279], [9.014, 7.337, 11.554], [10.26, 0.421, 15.394], [8.324, 7.451, 19.554], [1.157, 6.986, 13.749], [1.041, 8.587, 17.431], [3.23, 1.879, 14.127], [6.306, 2.403, 16.212], [2.94, 8.498, 13.43], [4.522, 8.117, 15.195], [2.776, 1.108, 19.66], [9.243, 8.021, 14.898], [4.899, 6.167, 16.284], [8.716, 6.781, 17.504], [5.33, 5.497, 13.718], [6.95, 0.957, 12.18], [2.302, 3.439, 18.989], [5.781, 9.321, 20.207]]}, "run_times": ["melt and quench of 2 cells with the learned potential PET-MAD, 64 runs (162 atoms): 1,971 to 5,144 s each on 4 vCPUs (AMD EPYC, Intel Xeon).", "r²SCAN relaxation, 126 runs (162 atoms): 99 to 1,410 s each on 16 vCPUs (AMD EPYC, Intel Xeon).", "HSE06 single point, 4 runs (162 atoms): 381 to 1,614 s each on 16 vCPUs (AMD EPYC, Intel Xeon)."]}